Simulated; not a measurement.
{"molecule": "Ni(CO)2(PH3)", "what": "The cross section and rate for the ionisation of dicarbonyl(phosphine)nickel by electrons, with its polarisability, in the gas", "formula": "C2H3NiO2P", "ligands": {"CO": "carbonyl", "PH3": "phosphine"}, "about": "Each species is calculated as one molecule in vacuum, in its lowest form found. Molecules are chosen to fill series, and some have never been made.", "series": ["The ions of M(CO)2(PH3), in the gas", "The ions of Ni(CO)2L (L neutral), in the gas", "The ions of Ni(CO)ₙ(PH3), in the gas"], "method": {"structure": "The lowest form found of the neutral, a singlet, from starts that the learned potential OrbMol-v2 proposed. It was relaxed in ωB97X-D3(BJ), in PySCF.", "cross_section": "The binary-encounter-Bethe (BEB) model of Kim and Rudd (Phys. Rev. A 50, 3954), a formula with no fitted constant, on the binding and kinetic energies of Hartree–Fock orbitals from PySCF 2.15.1. Those are in def2-TZVP. The level with the largest share (90%) of the orbital that ωB97X-D3(BJ)'s ion lacks is moved to ωB97M-V's vertical ionisation energy, as is any that lies above that, and the others keep Hartree–Fock's energies, which are often too deep. The rates depend strongly on those levels, so they're rougher than the peak. It's the total over all the ions that a collision gives, but leaves out excitation followed by autoionisation. Orbitals of like energies are listed together. Atoms beyond Ne have that basis uncontracted, and SBKJC core potentials, after Huo and Kim (Chem. Phys. Lett. 319, 576). Ionisation from those cores is left out.", "on_G₀W₀'s_levels": "The same sum, on ωB97X-D3(BJ)'s orbitals in that basis, with their binding energies from PySCF's G₀W₀ (density-fitted, by analytic continuation), and with no level moved. Each estimates a band of the photoelectron spectrum, without spin–orbit coupling, though beyond about 20 eV a real band often breaks up into satellites. Levels that DFT puts deeper than 40 eV only keep DFT's energies, and are marked so. A level's make-up is Löwdin's, in the free atoms' orbitals.", "dipole_and_polarisability": "ωB97M-V without its VV10 term, in PySCF, with all electrons in x2c-TZVPPall and diffuse functions. The polarisability is the electronic part alone, from the dipole in small static fields."}, "checks_against_measurements": ["On 1 measured peak cross section of a transition metal's compound, BEB on Hartree–Fock's levels is off by 0.30 Å² (2.0%), but that is too few to judge. BEB on G₀W₀'s levels is off by 9.7%.", "The rates, and the cross sections away from the peak, aren't checked.", "On 23 measured first photoelectron bands of transition metals' compounds (mostly closed shells), G₀W₀ is off by a mean of 0.25 eV (2.6%) and at most 0.7 eV, which passes the limit of 5% that was set beforehand. Their deeper levels aren't checked.", "On 16 measured polarisabilities (of hydrides, halides, three metallocenes and OsO4), ωB97M-V is off by a mean of 0.31 Å³ (3.6%), which passes the limit of 6% that was set beforehand, as do its trends. It had no case like this one, so this counts as unchecked."], "doubts": ["Some of these results are doubtful; see the notes after them."], "vertical_ionisation_energy_eV": {"ωB97M-V": 7.53, "PBE0-D3(BJ)": 7.62, "r²SCAN-D4": 8.17, "B2GP-PLYP-D3(BJ)": 9.25, "CCSD(T)": 8.08}, "Hartree–Fock_orbitals_[binding_eV,kinetic_eV,electrons]": [[8.6, 131.8, 2], [9.7, 162.6, 2], [10.8, 191.4, 2, "moved to the ionisation energy"], [11.4, 211.0, 4], [12.9, 66.8, 2], [15.1, 19.3, 4], [16.6, 68.8, 2], [17.0, 55.1, 8], [17.7, 57.7, 2], [21.5, 69.8, 4], [24.1, 10.7, 2], [40.6, 77.8, 4], [84.4, 125.5, 6], [130.3, 66.2, 2], [309.0, 436.2, 4], [561.6, 794.4, 4]], "BEB_cross_section_Å²": {"8 eV": 0.0275, "10 eV": 0.257, "12 eV": 0.623, "15 eV": 1.32, "20 eV": 3.38, "30 eV": 7.23, "50 eV": 11.0, "70 eV": 12.3, "100 eV": 12.7, "200 eV": 11.2, "500 eV": 7.29, "1000 eV": 4.65}, "its_peak": {"eV": 97, "Å²": 12.7}, "BEB_rate_coefficient_for_Maxwellian_electrons_m³_per_s": {"kT = 2 eV": {"value": 3.5e-16, "with_the_methods'_highest_and_lowest_ionisation_energies": [2.1e-16, 3.5e-16]}, "kT = 3 eV": {"value": 2.2e-15, "with_the_methods'_highest_and_lowest_ionisation_energies": [1.7e-15, 2.2e-15]}, "kT = 5 eV": {"value": 1.4e-14, "with_the_methods'_highest_and_lowest_ionisation_energies": [1.2e-14, 1.4e-14]}, "kT = 10 eV": {"value": 7.3e-14, "with_the_methods'_highest_and_lowest_ionisation_energies": [6.8e-14, 7.3e-14]}}, "on_G₀W₀'s_levels": {"G₀W₀_levels_[binding_eV,kinetic_eV,electrons,make-up]": [[7.7, 164.1, 2, "66% Ni 3d"], [7.7, 208.4, 2, "88% Ni 3d"], [7.8, 142.8, 2, "54% Ni 3d"], [7.9, 212.7, 2, "93% Ni 3d"], [8.1, 204.9, 2, "88% Ni 3d"], [11.9, 58.9, 2, "55% P 3p, 23% Ni 3d"], [14.4, 18.8, 4, "48% H 1s, 46% P 3p"], [14.4, 71.1, 2, "34% C 2s, 26% C 2p"], [15.5, 55.9, 10, "59% O 2p, 28% C 2p"], [18.6, 69.3, 4, "50% O 2p, 22% C 2s"], [21.6, 10.7, 2, "58% P 3s, 37% H 1s"], [34.5, 78.9, 4, "58% O 2s"], [72.7, 125.4, 6, "99% Ni 3p", "DFT's"], [113.6, 66.0, 2, "97% Ni 3s", "DFT's"], [282.5, 435.4, 4, "100% C 1s", "DFT's"], [524.9, 793.7, 4, "100% O 1s", "DFT's"]], "BEB_cross_section_Å²": {"8 eV": 0.0533, "10 eV": 0.653, "12 eV": 1.25, "15 eV": 2.29, "20 eV": 5.13, "30 eV": 9.63, "50 eV": 13.7, "70 eV": 15.0, "100 eV": 15.3, "200 eV": 13.3, "500 eV": 8.6, "1000 eV": 5.46}, "its_peak": {"eV": 91, "Å²": 15.3}, "BEB_rate_coefficient_for_Maxwellian_electrons_m³_per_s": {"kT = 2 eV": 7e-16, "kT = 3 eV": 4e-15, "kT = 5 eV": 2.1e-14, "kT = 10 eV": 1e-13}, "agreement": "Its first level, at 7.66 eV, is 1% above ωB97M-V's vertical ionisation energy without its spin–orbit shift. Its peak is 21% above that on Hartree–Fock's levels, and its rate at kT = 3 eV is 79% above theirs."}, "in_ωB97M-V": {"dipole_moment_D": 2.88, "mean_polarisability_Å³": 13.2}, "atoms_in_ωB97X-D3(BJ)_Å": "Ni 0.000 0.000 0.000; C 0.481 1.654 0.477; O 0.777 2.715 0.764; C -1.171 -0.350 -1.304; O -1.917 -0.552 -2.141; P 0.949 -1.671 1.026; H 2.190 -2.074 0.492; H 1.365 -1.599 2.372; H 0.379 -2.958 1.105", "notes_on_the_results": {"doubts": ["ωB97M-V is 0.55 eV from CCSD(T) for the vertical ionisation energy, so the main value is unsure.", "CCSD(T) is unsure, since its triples move it by 0.95 eV for the vertical ionisation energy.", "The double hybrid lies 1.08 eV outside the other functionals' range for the vertical ionisation energy. Either side may be wrong, as where one determinant describes a species badly."]}, "run_times": ["ωB97X-D3(BJ) relaxations of a neutral species, with its vibrations, and its single points in four functionals and with spin–orbit coupling, and its ions at that structure, its Hartree–Fock orbitals and its dipole in small fields, in PySCF (9 atoms): 544 s on 8 vCPUs (Intel Xeon).", "ωB97X-D3(BJ) single points of a neutral and its cation, with the neutral's Hartree–Fock orbitals and G0W0 levels, in PySCF (9 atoms): 146 s on 4 vCPUs (Intel Xeon)."]}